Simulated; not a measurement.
{"material": "amorphous SiO₂/largely crystalline HfO₂ with an oxide layer of 50% Mg and 50% Nb", "family": "dipole layers between amorphous silica and largely crystalline hafnia", "design": {"dopant": "Nb", "codopant": "Mg", "share": 50}, "added_cations_1e14_per_cm2": {"Mg": 3.63, "Nb": 3.63}, "method": "Learned potentials made this structure. NEP89 quenched the two films, and PET-MAD relaxed them, and then, with every mass set to 25 u, melted the middle of the stack at 5000 K, held it at 3200 K for 4.5 ps, cooled it to 1400 K in 9 ps and then to 100 K, and relaxed it. r²SCAN at 500 eV (PAW, Γ point, dipole correction) then relaxed it for up to 12 steps, towards 0.12 eV/Å. Atoms tagged 0 stayed where the potentials put them, and those tagged 2 moved as one body. The undoped stacks' and crystalline oxides' values were calculated beforehand in the DFT code, with the same PAW files. A threshold shift is the vacuum step of a blank, which is the same stack with a layer of HfO₂, less this stack's.", "check_against_measurements": "This method missed its check: for six elements, differences between mean shifts were 0.32 V off, where 0.25 was allowed and predicting no change gives 0.44. That supports a large change's direction, and not its size. The other quantities are unchecked. No measured shift was compared for Nb.", "limits": "There is no silicon channel, gate metal or fixed charge, and the layer was put at the interface by hand. The potentials have no explicit long-range electrostatics. PET-MAD's energies favour large dipoles more than r²SCAN's do, so it probably exaggerates differences between layers. The slab's free faces can set its gap. The melt's height is fixed by an assumed volume for each oxide, which the added thickness mostly repeats.", "note": "This is one small glass. Its step scatters from glass to glass by 0.6 to 1.2 V, depending on the layer, so only the mean of many is a prediction. A state's shares are as the DFT code divides it among the atoms, and another division would give other shares.", "zero_of_the_shifts": "The blank only adds HfO₂ to HfO₂, which should shift nothing, yet its vacuum step lies 0.26 ± 0.05 V from that of the stack with no layer, for an unknown cause. So the zero of these shifts is unsure by about that much, and those from the blank were mostly more negative than the measured ones. This layer's mean shift is negative from the blank and positive from the stack with no layer, so the calculation doesn't show which way it moves a threshold.", "threshold_shift_of_all_cells_V": {"mean": -0.062, "standard_error": 0.082, "cells": 128, "mean_from_the_stack_with_no_layer": 0.203}, "r2SCAN": {"vacuum_step_hafnia_less_silica_eV": -0.867, "slab_gap_eV": 3.903, "highest_filled_state_shares": {"O": 0.94, "Si": 0.0, "Hf": 0.05, "Mg": 0.0, "Nb": 0.0}, "lowest_empty_state_shares": {"O": 0.34, "Si": 0.0, "Hf": 0.07, "Mg": 0.01, "Nb": 0.59}, "threshold_shift_V": -0.223, "largest_force_left_eV_per_angstrom": 0.116, "dopants": {"Mg": {"effective_coordination_number": 3.77, "oxygen_bond_angstrom": 1.988, "share_of_its_oxygens_on_Si": 0.29, "share_of_its_oxygens_on_Hf": 0.36}, "Nb": {"effective_coordination_number": 4.41, "oxygen_bond_angstrom": 1.901, "share_of_its_oxygens_on_Si": 0.12, "share_of_its_oxygens_on_Hf": 0.5}}, "Si_O_Si_bridges": 46, "oxygens_on_one_Si": 4, "O_O_bonds": 0}, "structure_from_the_learned_potentials": {"cell_angstrom": [10.5, 10.5, 29.0], "elements": "O O O Si O O Si Si O O O O O O Si O O Si Si O O O Si O O Si Si Si Si O O O Si Si O O O O O O O O O Si O Si O O O O O O Si Si Si O Si O Si O Si O O Si O Si Si O O O O O O O Hf Hf O O O Hf O O O Hf O Hf Hf O O O O Hf O Hf O O Hf O Hf O Hf O O Hf O Hf O O O O O O Hf O O O O Hf Hf Hf O O O O O Hf O Hf O O O Hf Hf Hf O O Hf O Hf O O O O O Mg O O O O O Mg Mg O O Nb Mg O O O O Nb O Nb Nb O O", "tags": "0101010001001100011110011111000000101000011100110011001110000000111100112121111221111222211111112111122221221222211122112221111212112112212211211111111111111111111111", "positions_angstrom": [[1.491, 1.993, 8.775], [2.686, 3.463, 10.556], [9.067, 2.102, 5.269], [4.328, 1.948, 13.182], [9.126, 8.83, 7.427], [9.476, 6.154, 11.747], [10.117, 4.784, 8.151], [3.852, 3.66, 6.438], [1.049, 8.034, 7.493], [4.725, 9.176, 10.102], [8.272, 7.332, 5.426], [5.706, 0.946, 7.996], [7.112, 2.161, 9.744], [0.339, 10.09, 9.179], [5.2, 6.271, 7.053], [8.322, 10.027, 5.231], [3.523, 3.583, 7.998], [0.503, 1.126, 9.714], [1.762, 2.874, 11.759], [2.639, 2.518, 13.076], [8.982, 8.864, 11.547], [2.605, 4.09, 5.526], [10.39, 8.672, 8.429], [2.606, 9.787, 11.346], [8.23, 1.904, 16.368], [8.356, 2.18, 10.783], [7.805, 9.942, 11.319], [9.841, 4.643, 11.303], [1.323, 4.971, 5.9], [8.034, 4.657, 5.623], [4.728, 7.453, 6.047], [4.507, 6.543, 8.5], [7.152, 0.854, 8.747], [3.943, 8.838, 6.342], [2.776, 7.466, 10.164], [4.949, 4.838, 6.348], [10.227, 4.67, 9.742], [9.481, 3.463, 7.447], [6.614, 1.457, 5.55], [8.233, 0.871, 7.528], [0.058, 4.29, 5.161], [7.422, 10.078, 9.734], [1.041, 1.501, 11.242], [3.964, 7.974, 9.188], [1.112, 4.947, 7.528], [1.286, 8.006, 5.881], [9.558, 1.814, 9.761], [3.711, 1.207, 9.668], [4.82, 10.1, 5.916], [6.773, 6.34, 7.314], [8.605, 3.61, 11.508], [10.1, 7.609, 9.611], [9.26, 3.594, 5.83], [5.319, 1.043, 6.406], [2.951, 2.587, 9.184], [8.521, 8.212, 14.524], [3.959, 0.006, 10.764], [9.29, 6.03, 7.511], [9.034, 8.709, 5.802], [0.013, 8.662, 5.153], [8.076, 6.075, 6.43], [2.578, 8.879, 5.492], [1.52, 6.485, 5.403], [8.101, 0.973, 5.905], [6.643, 9.363, 12.275], [2.409, 8.186, 11.586], [9.963, 7.64, 11.219], [0.865, 7.902, 11.943], [3.565, 8.89, 7.922], [4.25, 2.17, 6.01], [4.122, 1.337, 14.668], [8.221, 0.94, 11.826], [6.917, 5.384, 23.141], [0.311, 2.17, 18.338], [4.205, 5.622, 23.241], [4.289, 9.352, 19.405], [0.623, 4.045, 12.221], [3.628, 3.077, 17.463], [7.875, 3.895, 20.179], [4.321, 1.719, 23.28], [8.229, 0.27, 23.283], [6.979, 10.416, 14.964], [5.04, 7.544, 19.106], [9.3, 8.9, 19.393], [2.966, 0.919, 19.396], [6.986, 7.312, 22.454], [1.423, 3.578, 21.672], [5.283, 7.334, 23.674], [0.003, 3.502, 23.26], [6.178, 4.103, 15.595], [2.511, 8.966, 18.354], [1.485, 3.802, 17.862], [0.328, 5.407, 18.242], [1.454, 0.384, 18.254], [8.301, 1.344, 20.855], [2.864, 5.632, 17.752], [9.579, 9.092, 23.076], [0.074, 7.317, 19.964], [3.989, 5.242, 19.57], [8.002, 6.054, 16.475], [8.539, 2.147, 18.964], [8.045, 8.07, 23.847], [8.332, 6.195, 21.31], [9.195, 5.121, 22.835], [5.712, 1.968, 21.847], [4.762, 1.91, 18.865], [2.735, 2.128, 22.199], [4.915, 5.409, 21.426], [0.383, 10.069, 19.786], [2.351, 5.034, 22.678], [3.0, 0.011, 23.44], [8.504, 9.025, 21.366], [6.407, 3.89, 21.692], [2.547, 6.667, 20.189], [3.272, 9.416, 21.138], [2.312, 3.965, 19.821], [10.278, 6.781, 23.32], [4.194, 8.948, 22.91], [6.409, 7.011, 17.722], [6.977, 0.199, 16.93], [4.652, 3.669, 23.755], [5.513, 0.029, 23.401], [8.04, 3.309, 22.739], [8.749, 4.001, 17.924], [8.098, 7.127, 18.971], [9.136, 5.492, 19.539], [4.95, 0.005, 17.462], [9.406, 1.814, 22.617], [4.955, 3.456, 20.047], [0.227, 0.364, 23.228], [2.025, 0.586, 16.386], [4.427, 4.782, 16.491], [6.849, 0.129, 21.775], [1.517, 7.171, 18.473], [7.22, 8.674, 16.939], [2.898, 7.362, 23.136], [1.708, 0.232, 21.707], [10.267, 8.234, 17.51], [1.315, 6.839, 21.929], [5.82, 8.783, 21.507], [0.402, 1.878, 21.178], [0.005, 5.04, 21.177], [0.857, 8.808, 22.043], [5.599, 0.288, 19.957], [5.652, 4.879, 13.735], [4.589, 0.78, 12.045], [3.81, 5.304, 14.61], [6.017, 6.925, 13.797], [8.494, 0.062, 18.416], [0.076, 6.427, 15.236], [2.418, 2.108, 15.247], [0.403, 4.638, 14.551], [1.458, 3.675, 15.85], [5.548, 5.136, 18.18], [3.9, 7.306, 14.601], [3.723, 10.164, 15.851], [6.661, 2.01, 18.226], [2.656, 8.067, 15.61], [9.068, 4.055, 14.735], [4.878, 9.026, 14.698], [8.001, 3.727, 16.143], [5.006, 6.777, 16.287], [9.27, 7.356, 16.019], [6.692, 8.76, 14.058], [3.282, 7.569, 12.776], [5.273, 3.188, 12.952]]}, "structure_after_r2SCAN": {"cell_angstrom": [10.5, 10.5, 29.0], "elements": "O O O Si O O Si Si O O O O O O Si O O Si Si O O O Si O O Si Si Si Si O O O Si Si O O O O O O O O O Si O Si O O O O O O Si Si Si O Si O Si O Si O O Si O Si Si O O O O O O O Hf Hf O O O Hf O O O Hf O Hf Hf O O O O Hf O Hf O O Hf O Hf O Hf O O Hf O Hf O O O O O O Hf O O O O Hf Hf Hf O O O O O Hf O Hf O O O Hf Hf Hf O O Hf O Hf O O O O O Mg O O O O O Mg Mg O O Nb Mg O O O O Nb O Nb Nb O O", "tags": "0101010001001100011110011111000000101000011100110011001110000000111100112121111221111222211111112111122221221222211122112221111212112112212211211111111111111111111111", "positions_angstrom": [[1.491, 1.993, 8.775], [2.706, 3.442, 10.537], [9.067, 2.102, 5.269], [4.378, 1.865, 13.098], [9.126, 8.83, 7.427], [9.469, 6.131, 11.72], [10.117, 4.784, 8.151], [3.852, 3.66, 6.438], [1.049, 8.034, 7.493], [4.711, 9.12, 10.082], [8.272, 7.332, 5.426], [5.706, 0.946, 7.996], [7.115, 2.158, 9.741], [0.35, 10.087, 9.158], [5.2, 6.271, 7.053], [8.322, 10.027, 5.231], [3.523, 3.583, 7.998], [0.503, 1.116, 9.706], [1.786, 2.845, 11.734], [2.688, 2.442, 13.014], [9.024, 8.878, 11.519], [2.605, 4.09, 5.526], [10.39, 8.672, 8.429], [2.58, 9.755, 11.303], [8.279, 1.696, 16.185], [8.35, 2.15, 10.794], [7.799, 9.904, 11.292], [9.851, 4.618, 11.296], [1.323, 4.971, 5.9], [8.034, 4.657, 5.623], [4.728, 7.453, 6.047], [4.507, 6.543, 8.5], [7.152, 0.854, 8.747], [3.943, 8.838, 6.342], [2.707, 7.452, 10.094], [4.949, 4.838, 6.348], [10.243, 4.641, 9.737], [9.481, 3.463, 7.447], [6.614, 1.457, 5.55], [8.233, 0.871, 7.528], [0.058, 4.29, 5.161], [7.422, 10.064, 9.706], [1.041, 1.488, 11.228], [3.935, 7.95, 9.174], [1.112, 4.947, 7.528], [1.286, 8.006, 5.881], [9.549, 1.781, 9.768], [3.695, 1.165, 9.627], [4.82, 10.1, 5.916], [6.773, 6.34, 7.314], [8.622, 3.581, 11.508], [10.108, 7.601, 9.604], [9.26, 3.594, 5.83], [5.319, 1.043, 6.406], [2.959, 2.566, 9.171], [8.565, 8.017, 14.358], [3.942, -0.048, 10.715], [9.29, 6.03, 7.511], [9.034, 8.709, 5.802], [0.013, 8.662, 5.153], [8.076, 6.075, 6.43], [2.578, 8.879, 5.492], [1.52, 6.485, 5.403], [8.101, 0.973, 5.905], [6.631, 9.233, 12.163], [2.397, 8.149, 11.541], [9.968, 7.621, 11.215], [0.868, 7.858, 11.949], [3.565, 8.89, 7.922], [4.25, 2.17, 6.01], [4.182, 1.228, 14.57], [8.183, 0.905, 11.821], [6.939, 5.168, 22.974], [0.358, 1.95, 18.178], [4.227, 5.405, 23.074], [4.324, 9.151, 19.251], [0.65, 4.019, 12.199], [3.671, 2.896, 17.304], [7.922, 3.671, 20.015], [4.344, 1.502, 23.113], [8.251, 0.053, 23.116], [7.051, 10.246, 14.8], [5.107, 7.366, 18.931], [9.35, 8.696, 19.248], [3.006, 0.708, 19.191], [7.009, 7.095, 22.287], [1.445, 3.361, 21.504], [5.306, 7.118, 23.507], [0.025, 3.285, 23.093], [6.212, 3.925, 15.445], [2.554, 8.753, 18.186], [1.518, 3.583, 17.727], [0.376, 5.192, 18.095], [1.493, 0.137, 18.079], [8.327, 1.117, 20.688], [2.904, 5.438, 17.592], [9.602, 8.875, 22.909], [0.108, 7.104, 19.801], [4.028, 5.02, 19.406], [8.039, 5.849, 16.315], [8.604, 1.935, 18.813], [8.068, 7.853, 23.68], [8.354, 5.978, 21.143], [9.217, 4.905, 22.667], [5.734, 1.752, 21.68], [4.809, 1.7, 18.677], [2.758, 1.911, 22.032], [4.938, 5.192, 21.259], [0.434, 9.862, 19.638], [2.373, 4.817, 22.511], [3.022, -0.206, 23.273], [8.526, 8.808, 21.198], [6.429, 3.673, 21.525], [2.588, 6.455, 20.023], [3.298, 9.214, 20.969], [2.356, 3.751, 19.661], [10.3, 6.565, 23.153], [4.217, 8.732, 22.743], [6.447, 6.812, 17.559], [7.038, 0.005, 16.767], [4.674, 3.452, 23.588], [5.535, -0.188, 23.233], [8.062, 3.092, 22.572], [8.796, 3.786, 17.762], [8.151, 6.927, 18.785], [9.173, 5.285, 19.376], [5.01, -0.196, 17.302], [9.429, 1.597, 22.45], [5.019, 3.246, 19.855], [0.25, 0.147, 23.061], [2.067, 0.39, 16.218], [4.453, 4.599, 16.325], [6.871, -0.088, 21.608], [1.56, 6.953, 18.311], [7.295, 8.455, 16.723], [2.92, 7.145, 22.969], [1.731, 0.015, 21.54], [10.312, 8.063, 17.361], [1.337, 6.622, 21.762], [5.842, 8.566, 21.34], [0.416, 1.672, 21.005], [0.03, 4.819, 21.003], [0.879, 8.591, 21.876], [5.63, 0.09, 19.792], [5.719, 4.763, 13.608], [4.621, 0.694, 11.972], [3.839, 5.156, 14.452], [6.057, 6.764, 13.65], [8.54, -0.155, 18.248], [0.12, 6.285, 15.133], [2.432, 1.929, 15.118], [0.439, 4.502, 14.47], [1.508, 3.508, 15.716], [5.586, 4.944, 18.006], [3.93, 7.152, 14.479], [3.776, 10.006, 15.707], [6.719, 1.797, 18.056], [2.662, 7.895, 15.465], [9.113, 3.88, 14.6], [4.938, 8.848, 14.617], [8.036, 3.524, 15.989], [5.033, 6.599, 16.135], [9.28, 7.189, 15.888], [6.736, 8.585, 13.938], [3.339, 7.508, 12.657], [5.32, 3.088, 12.812]]}, "run_times": ["melt and quench of 2 cells with the learned potential PET-MAD, 64 runs (166 atoms): 3,460 to 5,289 s each on 4 vCPUs (AMD EPYC).", "r²SCAN relaxation, 128 runs (166 atoms): 103 to 1,461 s each on 16 vCPUs (AMD EPYC, Intel Xeon).", "HSE06 single point, 4 runs (166 atoms): 423 to 511 s each on 16 vCPUs (AMD EPYC)."]}